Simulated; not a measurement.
{"formula": "ThPt", "space_group": "Cmcm", "property": "plasma frequency and Fermi velocity", "method": {"name": "r²SCAN", "program": "The DFT code and BoltzTraP2 26.3.1", "known_error": "In our tests on 28 metals, its plasma frequencies missed the measured ones by 13% in the median and were mostly too high, most of all in the magnets Fe and FeSn, at 1.7 and 2.6 times the measured."}, "notes": ["BoltzTraP2 interpolated the bands from 342 irreducible k-points. The sums over the Fermi surface are at 300 K, without spin–orbit coupling. The plasma frequency is Drude's, unscreened. All electrons are taken to have one mean free path λ, which isn't calculated. Correlations that make electrons heavier are left out."], "values": {"plasma_frequency_eV": 5.05, "rms_fermi_velocity_1e5_m_per_s": 6.23, "resistivity_times_mean_free_path_1e-16_ohm_m2": 12.8, "lowest_plasma_frequency_eV": 4.64, "highest_plasma_frequency_eV": 5.28, "resistivity_times_mean_free_path_along_best_axis_1e-16_ohm_m2": 11.8, "resistivity_times_mean_free_path_along_worst_axis_1e-16_ohm_m2": 15.2}, "structure": {"cell": {"a": 3.934, "b": 11.284, "c": 4.446}, "sites": [["Th", "4c", 0, 0.136, 0.25], ["Pt", "4c", 0, 0.4037, 0.25]], "relaxed_in": "r²SCAN", "starting_structure": "a calculated one from the Materials Project"}, "ground_state": {"method": "r²SCAN", "program": "dft", "energy_above_hull_meV_per_atom": 0, "magnetic_order": "none"}, "notes_on_the_results": {"notes": ["The plasma frequency is 5.28 eV along a, 5.21 along c and 4.64 along b, with a root mean square of 5.05.", "The resistivity times λ is 11.8 × 10⁻¹⁶ Ω m² along c, 12.0 along a and 15.2 along b, with a harmonic mean of 12.8."]}, "run_times": {"this_property": ["r²SCAN single point with band energies, 3 runs (4 atoms, 480 k-points): from 11 s (bands at 132 k-points) to 17 s (bands at 320 k-points) on 4 vCPUs (AMD EPYC), summing to 43 s.", "BoltzTraP2, band interpolation and Boltzmann transport, 2 runs (4 atoms, 4 bands): 9 s (342 irreducible k-points) and 10 s (132 irreducible k-points) on 4 vCPUs (AMD EPYC).", "Together these used 4.1 vCPU-minutes."]}}